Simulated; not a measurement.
{"material": "amorphous Ge₅₀Si₁₁Sn₉S₃₀", "nominal_atomic_percent": {"Ge": 50.0, "S": 30.0, "Si": 11.0, "Sn": 9.0}, "how_its_cells_were_made": "A learned potential (a NEP) cooled 6 melts of about 100 atoms (starting temperature 1200 K) at 0.7 K/ps, under 0.3 GPa, and another, PET-MAD, annealed them. VASP, in r²SCAN+rVV10 without spin, then relaxed each glass's atoms and volume at 0 K. The melts were cooled under a load, which was chosen to bring six trial glasses near their measured densities. So fast a quench leaves more disorder than a real glass has, and the composition may really crystallise or unmix.", "cell": "Number 4 of 6. One cell's values scatter about the glass's.", "atoms_in_the_cell": {"Ge": 50, "S": 30, "Si": 11, "Sn": 9}, "structure": {"method": "A learned potential's quench, last relaxed in r²SCAN+rVV10 by our DFT code.", "cubic_cell_side_angstrom": 13.296, "positions_angstrom": {"Ge": [[0.19, 9.46, 7.3], [6.51, 7.63, 1.19], [5.37, 8.27, 3.26], [2.7, 6.34, 12.96], [11.85, 6.13, 4.96], [9.86, 2.28, 9.12], [0.72, 10.47, 9.48], [10.1, 6.38, 8.9], [11.95, 1.38, 10.18], [7.17, 11.76, 5.13], [6.85, 2.24, 4.26], [6.56, 5.11, 9.53], [8.57, 12.02, 11.08], [13.02, 9.99, 3.07], [8.74, 5.49, 3.14], [2.62, 9.11, 10.29], [11.12, 9.54, 6.68], [11.04, 4.64, 3.16], [11.54, 10.16, 9.86], [4.11, 1.71, 8.66], [7.32, 3.67, 2.3], [2.12, 5.89, 3.77], [8.47, 10.85, 13.17], [4.5, 0.67, 11.04], [8.91, 7.47, 1.6], [6.4, 3.98, 5.97], [8.95, 4.48, 9.97], [9.38, 8.69, 8.17], [0.8, 5.67, 5.9], [9.16, 9.03, 3.46], [7.72, 1.18, 8.69], [6.47, 9.45, 12.93], [8.07, 5.74, 5.56], [10.24, 5.46, 6.62], [6.16, 3.04, 8.23], [7.02, 9.32, 4.75], [8.0, 10.58, 9.13], [11.35, 8.58, 4.45], [10.95, 12.46, 10.88], [12.38, 6.61, 9.67], [10.41, 3.06, 6.87], [1.29, 10.19, 5.25], [7.56, 7.93, 6.62], [8.08, 12.3, 7.37], [5.91, 4.39, 11.83], [0.74, 7.18, 7.89], [12.78, 4.53, 1.34], [5.05, 5.9, 0.27], [3.57, 0.99, 0.32], [7.08, 0.71, 11.07]], "S": [[3.42, 10.23, 6.21], [3.69, 9.57, 2.56], [12.5, 2.25, 6.07], [5.65, 7.91, 7.85], [4.44, 10.45, 9.91], [0.56, 11.21, 12.86], [2.73, 7.22, 9.03], [4.53, 5.31, 5.95], [6.0, 12.71, 1.62], [2.0, 12.34, 9.06], [6.69, 7.99, 11.17], [1.85, 2.59, 8.41], [1.2, 12.56, 5.71], [8.99, 1.81, 5.4], [9.14, 0.95, 1.39], [2.3, 12.99, 2.05], [9.57, 4.43, 12.24], [4.14, 2.94, 11.87], [0.43, 2.72, 2.47], [13.24, 8.11, 1.48], [2.74, 8.6, 12.47], [13.15, 4.71, 10.6], [2.49, 2.36, 5.19], [1.5, 1.33, 12.51], [4.49, 0.07, 7.08], [12.15, 0.19, 1.06], [10.63, 10.19, 0.46], [12.3, 8.26, 11.28], [10.93, 12.36, 4.12], [3.87, 2.89, 2.28]], "Si": [[4.47, 6.12, 3.98], [1.14, 3.31, 6.5], [1.14, 6.34, 1.62], [2.82, 12.07, 7.07], [11.79, 11.83, 12.99], [5.16, 4.64, 2.27], [2.14, 3.5, 3.41], [9.01, 11.48, 3.6], [8.1, 12.39, 1.63], [0.88, 13.1, 0.54], [6.11, 9.19, 9.49]], "Sn": [[5.18, 13.26, 4.09], [10.65, 1.7, 3.41], [11.92, 3.13, 12.38], [11.23, 6.94, 0.13], [12.99, 0.26, 7.8], [7.68, 2.77, 12.98], [2.6, 4.87, 10.54], [10.65, 12.19, 6.68], [4.15, 10.78, 0.32]]}}, "density": {"method": "The volume that VASP's r²SCAN+rVV10 gave after the learned potential's quench.", "known_error": "It was about 4% under the measured density in 32 chalcogenide glasses and films.", "g_per_cm3": 4.22}, "thermal_conductivity": {"method": "Calculated by the harmonic theory of Allen and Feldman, in r²SCAN+rVV10 without spin, by our plane-wave PAW DFT code. That relaxed the cell's atoms again at its volume, to 0.003 eV/Å, and found its force constants by perturbation theory, at 300 eV and Γ. They were interpolated to 4×4×4 wavevectors. The long-ranged forces of the Born charges are left out in this cell, where the filled and empty levels at that k-point, which may be a defect's, lie within 0.5 eV, and the levels there are smeared by 0.05 eV. A mode's diffusivity sums its couplings to the others by the heat flux, and we gave that sum's delta function a Gaussian's standard deviation of 0.6 meV, which is four spacings of the lower half of the modes. The modes have Bose–Einstein statistics, and the structure is frozen at every temperature. Anharmonicity, the long free paths of sound waves, any electrons' heat and a film's interfaces are left out.", "known_error": "It usually reads low, and it failed its check on changes. For about 35 chalcogenide glasses and films at room temperature, it gave a median of about 0.75 of the measured value, and 0.6 to 1.15 for eight in ten. Most bulk selenides read about 0.7, as did Ge₂Sb₂Te₅, the best-measured film, while one laboratory's films and two Te-rich glasses mostly read high. It followed the changes among bulk Ge–Ga–Se glasses, but among like tellurides it did worse than assuming none. Other temperatures are unchecked, and many such glasses soften or crystallise below 600 K.", "at_300_k_w_per_m_k": 0.267, "along_x_y_and_z_at_300_k_w_per_m_k": [0.276, 0.259, 0.266], "by_temperature_w_per_m_k": {"100 K": 0.221, "150 K": 0.247, "200 K": 0.258, "250 K": 0.264, "300 K": 0.267, "400 K": 0.27, "500 K": 0.272, "600 K": 0.273}}, "run_times": ["r²SCAN+rVV10 relaxation, perturbation theory and Allen–Feldman sums in our DFT code (100 atoms): 701 s on 16 vCPUs (AMD EPYC)."]}